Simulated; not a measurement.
{"formula": "Li5BiO5", "space_group": "C2/m", "property": "large polarons", "method": {"name": "r²SCAN, by Fröhlich's model and Feynman's solution of it, from the band masses, the Born charges and the vibrations at Γ", "program": "dft", "known_error": "In our tests on six simple semiconductors and halides, the electrons' coupling lay within 20% of the value that follows from measurements in five (listed by Devreese, arXiv:cond-mat/0004497) and was half of it in CuCl (whose measured phonon we took from memory), and holes, edges of d or f bands and compounds of Pb, Bi or Po weren't tested."}, "notes": ["Spin–orbit coupling is left out. Where an edge is made of the levels of Bi, other than s levels, it can change that carrier's mass severalfold, and the other values change with the mass.", "Masses are in electron masses, at the polar phonons' energy from each band edge, and α is the Fröhlich coupling. The model leaves out short-range forces, which can trap a carrier whatever its α.", "Here k is in the reciprocal vectors of the cell that is given.", "The remaining notes are on the crystal's structure and ground state.", "The gap in r²SCAN is typically 20 to 30% too narrow, by our tests."], "values": {"electron_frohlich_coupling": 2.59, "electron_polaron_binding_meV": 167, "electron_polaron_mass_m_e": 0.98, "hole_frohlich_coupling": 4.3, "hole_polaron_binding_meV": 287, "hole_polaron_mass_m_e": null, "mean_longitudinal_polar_phonon_meV": 62}, "structure": {"cell": {"a": 9.83, "b": 4.196, "c": 5.944, "beta": 109.45}, "sites": [["Li", "2a", 0, 0, 0], ["Li", "4i", 0.2878, 0, 0.1564], ["Li", "4i", 0.3111, 0, 0.64], ["Bi", "2c", 0, 0, 0.5], ["O", "2d", 0, 0.5, 0.5], ["O", "4i", 0.1492, 0, 0.3212], ["O", "4i", 0.1642, 0, 0.8259]], "relaxed_in": "r²SCAN", "starting_structure": "a calculated one from the Materials Project"}, "ground_state": {"method": "r²SCAN", "program": "dft", "energy_above_hull_meV_per_atom": 0, "magnetic_order": "none"}, "notes_on_the_results": {"notes": ["ε∞ is 3.56 and ε₀ is 17.5, and 1/ε∞ − 1/ε₀, as a mean over directions, is 0.222. The longitudinal polar modes that screen most lie between 32 and 92 meV.", "Electrons, at Γ: the conductivity mass is 0.58, and α uses ⟨√m⟩² = 0.59. Summed over the polar modes, α is 2.59, and with a mean phonon of 62 meV the length √(ħ/2mω) is 10.2 Å. The polaron is bound by 167 meV, and its mass is 0.98.", "Holes, at the zone-boundary point k = (1, 0, 0): the conductivity mass is 1.2, and α uses ⟨√m⟩² = 1.6. Summed over the polar modes, α is 4.30, and with a mean phonon of 63 meV the length √(ħ/2mω) is 6.1 Å. The polaron is bound by 287 meV, and its mass is 7.7. With the band's anisotropy, the coupling is taken to add to the polaron's mass as α = 5.90 would in a round band. By direction and band, the masses run from about 0.51 to 8.0 or more, so one mass stands for them only roughly. The polaron's mass counts as no value, since at so strong a coupling it rises steeply with any error in α, and the carrier may trap itself. Another valley at the zone-boundary point k = (0.5, 0.5, −0.5), 0.08 eV further from the gap, is left out.", "The remaining notes are on the crystal's structure and ground state.", "The crystal's relaxation began in space group Cm with 11 atoms in the primitive cell, and ended within 0.03 Å of the higher symmetry of space group C2/m."]}, "run_times": {"this_property": ["r²SCAN DFPT Γ-point phonons, permittivity and Born charges with their ground state (11 atoms, 135 k-points, further k-points of its own for the field's response): 23 s on 16 vCPUs (AMD EPYC).", "r²SCAN single point with band energies, 5 runs (11 atoms, 100 k-points): from 8 s (bands at 44 k-points) to 16 s (bands at 105 k-points) on 4 vCPUs (AMD EPYC), summing to 58 s.", "Together these used 10 vCPU-minutes."]}}